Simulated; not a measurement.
{"formula": "Y4Co3Cu", "space_group": "Pmm2", "property": "magnetic ground state among collinear orders", "method": {"name": "r²SCAN", "program": "dft", "known_error": "On metals of V to Ni other than oxides and halides in our tests, it told rightly whether a magnet has a net moment or is an antiferromagnet in 82 of 96, made strong magnets' net moments 14% too large on average, and gave moments to 13 of 22 that have no magnetic order. Its competing phases and elements may have used any of our builds. Put on one zero, their energies agreed within 0.13 meV per atom in nine of ten, but about one magnetic run in fifty ended in another state."}, "notes": ["The moments are spins alone, and a site's is that within a sphere whose radius is about 0.4 of its atom's shortest bond.", "A label such as Y1 counts that element's sites, in the structure's order.", "r²SCAN puts the magnetic metals Cr, Fe and Co too low in energy beside many of their compounds, so one that has been made can seem unstable, most of all where that element is among its competing phases.", "Plain r²SCAN's moments in the antiferromagnetic metals that we tested were about right where the measured ones are large, but 1 to 2 μB too high where those are about 2 μB or less. Plain r²SCAN also gives moments, small or large, to many metals that have no magnetic order."], "caution": "Some of these results are doubtful; see the notes after them.", "structure": {"cell": {"a": 3.92, "b": 4.054, "c": 10.605}, "sites": [["Y", "1a", 0, 0, 0], ["Y", "1b", 0, 0.5, 0.4975], ["Y", "1c", 0.5, 0, 0.2858], ["Y", "1d", 0.5, 0.5, 0.7797], ["Co", "1a", 0, 0, 0.6945], ["Co", "1b", 0, 0.5, 0.208], ["Co", "1c", 0.5, 0, 0.59], ["Cu", "1d", 0.5, 0.5, 0.0742]], "relaxed_in": "r²SCAN", "starting_structure": "a calculated one from the Alexandria database"}, "values": {"magnetic_order": "antiferromagnetic", "kind_of_order_is_decided_in_this_method": true, "net_moment_μB_per_formula_unit": 0.0, "site_moments_μB": {"Y1": [0.12, -0.12], "Y2": [0.06, -0.06], "Y3": [0.06, -0.06], "Co1": [1.52, -1.52], "Co2": [1.35, -1.35], "Co3": [1.48, -1.48]}, "list_of_orders": [{"order": "spins opposed in none of the Co1–Co3 pairs at 2.26 Å, none of the Co1–Co1 pairs at 3.97 Å, all of the Co2–Co3 pairs at 5.06 Å and none of the Co1–Co2 pairs at 5.90 Å", "energy_meV_per_magnetic_atom": -17.5}, {"order": "the ground state's order (spins opposed in none of the Co1–Co3 pairs at 2.26 Å, all of the Co1–Co1 pairs at 3.97 Å, half of the Co2–Co3 pairs at 5.06 Å and half of the Co1–Co2 pairs at 5.90 Å)", "energy_meV_per_magnetic_atom": -17.4}, {"order": "spins opposed in none of the Co1–Co3 pairs at 2.26 Å, none of the Co1–Co1 pairs at 3.97 Å, all of the Co2–Co3 pairs at 5.06 Å and all of the Co1–Co2 pairs at 5.90 Å", "energy_meV_per_magnetic_atom": -16.5}, {"order": "parallel spins", "energy_meV_per_magnetic_atom": 0}, {"order": "spins opposed in all of the Co1–Co3 pairs at 2.26 Å, none of the Co1–Co1 pairs at 3.97 Å, all of the Co2–Co3 pairs at 5.06 Å and none of the Co1–Co2 pairs at 5.90 Å", "energy_meV_per_magnetic_atom": 118}]}, "ground_state": {"method": "r²SCAN", "program": "dft", "energy_above_hull_meV_per_atom": 54}, "notes_on_the_results": {"notes": ["By their coarse meshes of k-points, the list's energies can be several meV off.", "Spins are parallel out to 3.92 Å, and opposed in all of the Co1–Co1 pairs at 4.05 Å and in all of the Co2–Co2 pairs at 4.05 Å. The spins form (010) layers 2.0 Å apart, two up and two down.", "This is the lowest state found from 16 collinear starts. The list's distances and energies, per Co, are from rougher runs with fewer k-points, on the structure relaxed from parallel spins. With the two compared states relaxed and with the full k-points, this state lies 26 meV per Co below parallel spins. The order that is lowest in the list has no final run to set against this one, so the pattern of the opposed spins is in doubt. The list leaves out further states, from −11.6 up.", "In its magnetic order, a distortion shifts atoms by up to 0.03 Å, which is averaged out in the structure that is given."]}}